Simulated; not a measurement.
{"formula": "Ba4Sb2O9", "space_group": "P6_3/mmc", "property": "band gap", "method": {"name": "HSE06, without phonons or spin–orbit coupling, but for the values that name the coupling", "program": "dft", "known_error": "In our tests on crystals other than halides to which it gave 4 to 6 eV, HSE06 missed 14 measured band gaps by 0.4 eV on average, nearly always too narrow, and 28 edges of absorption by as much, either way."}, "notes": ["The change that spin–orbit coupling makes to the gap is from HSE06 made self-consistent with it.", "The remaining notes are on the crystal's structure and ground state.", "A real form can lie above another if it is made at high pressure or temperature. DFT can also misrank two forms, as r²SCAN puts rutile above anatase, and hcp Co above bcc."], "structure": {"cell": {"a": 6.022, "c": 16.862}, "sites": [["Ba", "2a", 0, 0, 0], ["Ba", "2b", 0, 0, 0.25], ["Ba", "4f", "1/3", "2/3", 0.1288], ["Sb", "4f", "1/3", "2/3", 0.6633], ["O", "6h", 0.5199, 0.0398, 0.25], ["O", "12k", 0.1712, 0.3424, 0.6104]], "relaxed_in": "r²SCAN", "starting_structure": "a calculated one from the Materials Project"}, "values": {"band_gap_eV": 4.7, "gap_type": "direct", "valence_top_at": "Γ", "conduction_bottom_at": "Γ", "least_direct_gap_eV": 4.7, "band_gap_with_spin_orbit_eV": 4.7, "least_direct_gap_with_spin_orbit_eV": 4.7}, "ground_state": {"method": "r²SCAN", "program": "dft", "energy_above_hull_meV_per_atom": 16, "band_gap_eV": 3.74, "band_gap_with_spin_orbit_eV": 3.74, "magnetic_order": "none"}, "notes_on_the_results": {"notes": ["The remaining notes are on the crystal's structure and ground state.", "The crystal lies 16 meV per atom above another structure of this formula, one built by analogy with a form of Ba₄Ta₂O₉, in space group P6_3/m."]}, "run_times": {"this_property": ["HSE06 single point with band energies (30 atoms, 18 k-points, bands at 2 k-points): 38 s on 16 vCPUs (AMD EPYC).", "HSE06 single point (30 atoms, 9 k-points): 13 s on 16 vCPUs (AMD EPYC).", "HSE06+SOC single point (30 atoms, 9 k-points): 42 s on 32 vCPUs (AMD EPYC).", "Together these used 36 vCPU-minutes."]}}